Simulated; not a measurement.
{"formula": "KGaBiH", "space_group": "P3m1", "property": "Bader charges", "method": {"name": "r²SCAN+rVV10, with Bader's analysis of the density", "program": "our DFT code", "known_error": "In our tests on over 100 crystals, our DFT code's and VASP's mean charges of an element differed by 0.01 e in the median, and by about 0.3 e at most, in perchlorates, where our DFT code's match a calculation with all the electrons."}, "notes": ["A Bader charge is not an oxidation state: in a salt it's usually smaller, and in an alloy it also counts how the atoms share the space.", "Our own script averages the atoms' charges, and gives any maximum of the density on a bond between two like atoms of a non-metal or metalloid to those atoms.", "The values leave out spin–orbit coupling.", "The remaining notes are on the crystal's structure and ground state.", "Without spin–orbit coupling, the gap in r²SCAN+rVV10 of a compound of Pb, Bi or Po can be far wider than the real one, as it is in PbTe and Bi₂Te₃.", "With spin–orbit coupling a gap in r²SCAN+rVV10 is usually too narrow, so it needn't be nearer the real one than the gap without."], "values": {"mean_charges_e": {"K": 0.79, "Ga": 0.34, "Bi": -0.62, "H": -0.51}, "mean_basin_volumes_Å3": {"K": 21.9, "Ga": 21.2, "Bi": 46.0, "H": 11.8}}, "structure": {"cell": {"a": 4.448, "c": 5.894}, "sites": [["K", "1a", 0, 0, 0], ["Ga", "1b", "1/3", "2/3", 0.3875], ["Bi", "1c", "2/3", "1/3", 0.5565], ["H", "1b", "1/3", "2/3", 0.1105]], "relaxed_in": "r²SCAN+rVV10", "starting_structure": "a calculated one from the Alexandria database"}, "ground_state": {"method": "r²SCAN+rVV10", "program": "our DFT code", "energy_above_hull_meV_per_atom": 0, "magnetic_order": "none"}, "run_times": {"this_property": ["Our DFT code, r²SCAN+rVV10 single point with Bader charges (4 atoms, 525 k-points): 14 s on 4 vCPUs (Intel Xeon)."]}}